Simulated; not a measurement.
{"subject": "Diffusion of La along the coincidence interface of Cu(111) with β-Si3N4(0001)", "series": ["Solutes and the host's own atoms diffusing along the coincidence interface of Cu(111) with β-Si3N4(0001), in which the moving element changes", "Diffusion of La along interfaces of Cu (fcc), in which the liner or cap changes"], "method": "Plane-wave PAW r²SCAN, at a cutoff of 510 eV, with no spin–orbit coupling, zero-point energy, tunnelling or entropy. The periodic cell has 116 sites and one defect, 7.6 Å from its images. Its size is fixed, as are the atoms at its second interface, 14.0 Å away through the Cu and 11.9 Å on the other side. The perfect crystal's cell has 108 sites, and meshes that are about as dense. A learned potential proposed the defect's forms and the hops between them, some of several atoms at once, from 4.5 Å into the Cu, where heights are negative, to 1.0 Å beyond the interface. The guest wasn't tried on the sites of the Si3N4 or inside that, where it may lie lower. An optimiser of ours then relaxed on r²SCAN's forces the forms that might be lowest, and the forms and saddles of the lowest routes, aiming at 0.03 eV/Å, on 6 k-points and with a Gaussian smearing of 0.25 eV. Those runs had no spin. It passed by those of the host's hops that the potential, corrected by the case's DFT results, put about 0.3 eV or more under their route's top. Hops in which atoms pass from site to site in a ring round the cell were left out. Each relaxed hop was traced from end to end, in steps that move no atom by more than about 1 Å, so a short one may have no points but its ends and its top. No frequencies were calculated. Each energy is a single point on 42 k-points, with a search for lower electronic states, extrapolated from a smearing of 0.15 eV. There the program solves a few k-points and interpolates to the rest, and the search's trials take a coarser mesh. The other methods are such single points on r²SCAN's deciding structures, on 42 k-points, scaled to their own volume of Cu: PBEsol (480 eV, lengths × 0.9964) and RPBE (480 eV, lengths × 1.0269). Lengths, charges and moments are r²SCAN's. A route is a chain of hops that carries La on without end, at least partly along the named direction, and its migration barrier is its highest point over that defect's lowest form. A guest and its vacancy or extra atom travel together, within about half the cell's width, so routes on which they part are left out. Each activation energy counts from the lowest state in its own cell, so where the interface binds the mover it can have a higher one than the crystal and still carry more. An activation energy adds the cost of forming that defect from the lowest state of La in the same cell, with the host's atoms taken from or given to the perfect crystal.", "known_errors": "In random cases without a gap, a second search, twice as hard and on another potential, changed the easiest direction's value by 0.03 eV on average (2% of the mean value), and by over 0.1 eV in 4 of 32, and the other direction's by 0.02 eV on average (1% of the mean value), and by over 0.1 eV in 3 of 32. In tests, mostly of metals' grain boundaries, a new search in a cell of about twice the area changed the easiest direction's value by 0.15 eV on average (8% of the mean value), and by over 0.1 eV in 7 of 12, and the other direction's by 0.13 eV on average (6% of the mean value), and by over 0.1 eV in 3 of 11. One ordered boundary or interface at 0 K isn't a real one, which is more disordered and has many routes.", "lab_check": "This sort missed its lab check, of activation energies along wires' interfaces. Differences between liners or caps were off by 0.39 eV, or 128% of their measured size. Real liners and caps are often amorphous, and ours are crystals.", "clean_interface": {"method": "r²SCAN", "surface_cells_of_wire_and_partner": [9, 1], "angle_between_their_shortest_lattice_vectors_deg": 0.0, "wire_strain_percent": 0, "partner_principal_strains_percent": [-0.3, -0.3], "wire_thickness_A": 14.0, "partner_thickness_A": 11.8, "wire_atoms_in_a_full_layer": 9, "wire_atoms_added_at_the_interface": -3, "wires_outer_layers": [{"atoms": 6, "spacing_from_the_partners_first_layer_A": 1.36}], "pairs_across_the_interface": {"Cu-N": {"shortest_A": 2.0, "within_2.44_A": {"pairs_per_nm2": 12.0, "mean_A": 2.01}}, "Cu-Si": {"shortest_A": 2.43, "within_2.92_A": {"pairs_per_nm2": 12.0, "mean_A": 2.51}}}, "work_of_parting_one_layer_within_the_wire_J_m2": 2.68, "found_by": "learned potentials' searches over translations and the number of the wire's atoms, with the lowest forms relaxed in r²SCAN. The orientation and termination were chosen, and the interface was kept sharp."}, "doubts": ["Some of these results are doubtful; see the notes after them."], "in_the_perfect_crystal": [{"defect": "La on a site", "searched": {"PET-MAD": {"starts": 5, "forms": 1}, "r²SCAN": {"forms": 1}}, "forms": [{"form": "A", "La": {"neighbours_A": {"Cu": [2.72, 2.72, 2.72, 2.72, 2.72, 2.72, 2.72, 2.72, 2.72, 2.72, 2.72, 2.73]}, "next_atom_beyond_those_A": 3.56, "Voronoi_volume_A3": 14.3, "from_the_nearest_Cu_site_A": 0.0, "Bader_charge_e": 1.11}, "over_the_lowest_form_eV": {"r²SCAN": 0.0}}], "lowest_form_over_the_lowest_state_of_La_here_eV": {"r²SCAN": 0.19, "PBEsol": 0.05, "RPBE": 0.13}}, {"defect": "La in place of Cu, with one Cu vacancy", "searched": {"PET-MAD": {"starts": 20, "forms": 6, "paths": 8}, "r²SCAN": {"forms": 2, "paths": 1}}, "forms": [{"form": "A", "La": {"neighbours_A": {"Cu": [2.58, 2.58, 2.58, 2.58, 2.91, 2.91, 2.91, 2.91]}, "next_atom_beyond_those_A": 3.31, "Voronoi_volume_A3": 17.0, "from_the_nearest_Cu_site_A": 1.26, "Bader_charge_e": 1.3}, "emptiest_Cu_site_before_it_was_emptied": {"neighbours_A": {"Cu": [2.53, 2.53, 2.53, 2.53, 2.53, 2.53, 2.53, 2.53, 2.53, 2.53, 2.53, 2.53]}, "next_atom_beyond_those_A": 3.58, "Voronoi_volume_A3": 11.4}, "nearest_atom_to_that_site_now_A": 1.27, "La_to_that_A": 1.27, "over_the_lowest_form_eV": {"r²SCAN": 0.0}}, {"form": "B", "La": {"neighbours_A": {"Cu": [2.71, 2.71, 2.72, 2.72, 2.72, 2.73, 2.73, 2.74, 2.74, 2.74, 2.75, 2.75]}, "next_atom_beyond_those_A": 3.54, "Voronoi_volume_A3": 14.4, "from_the_nearest_Cu_site_A": 0.04, "Bader_charge_e": 1.11}, "emptiest_Cu_site_before_it_was_emptied": {"neighbours_A": {"Cu": [2.53, 2.53, 2.53, 2.53, 2.53, 2.53, 2.53, 2.53, 2.53, 2.53, 2.53, 2.53]}, "next_atom_beyond_those_A": 3.58, "Voronoi_volume_A3": 11.4}, "nearest_atom_to_that_site_now_A": 2.31, "La_to_that_A": 4.34, "over_the_lowest_form_eV": {"r²SCAN": 1.26}}], "lowest_form_over_the_lowest_state_of_La_here_eV": {"r²SCAN": 0.0, "PBEsol": 0.0, "RPBE": 0.0}, "main_hops": [{"hop": 1, "between_forms": ["A", "B"], "atoms_that_move_A": [["Cu", 2.3], ["La", 1.23]], "La_at_the_top": {"neighbours_A": {"Cu": [2.66, 2.66, 2.68, 2.71, 2.72, 2.74, 2.79, 2.79, 2.8, 2.81, 2.81, 2.86]}, "next_atom_beyond_those_A": 3.36, "Voronoi_volume_A3": 14.7, "Bader_charge_e": 1.16}, "top_over_its_two_ends_eV": {"r²SCAN": [1.33, 0.06]}, "top_over_the_lowest_form_eV": {"r²SCAN": 1.33}}], "lowest_route_in_any_direction": {"hops_in_a_repeat": 4, "repeat_A": 2.53, "highest_hop": 1, "migration_barrier_eV": {"r²SCAN": 1.33, "PBEsol": 1.3, "RPBE": 1.12}}}, {"defect": "La as an interstitial, or on a site beside an interstitial Cu atom", "not_calculated": "The learned potential put this defect's forms, and any routes that it found, over 1 eV above another's."}], "at_the_interface": [{"defect": "La on a site", "searched": {"PET-MAD": {"starts": 21, "forms": 5}, "r²SCAN": {"forms": 1}}, "forms": [{"form": "A", "La": {"height_A": -0.37, "neighbours_A": {"N": [2.55, 2.57, 2.58, 2.7], "Cu": [2.87, 2.89, 2.95, 2.96, 3.06, 3.07, 3.07], "Si": [3.12, 3.16]}, "next_atom_beyond_those_A": 3.22, "Voronoi_volume_A3": 17.4, "from_the_nearest_Cu_site_A": 1.44, "Bader_charge_e": 1.76}, "host_atoms_well_off_their_sites": 2, "over_the_lowest_form_eV": {"r²SCAN": 0.0}}]}, {"defect": "La in place of Cu, with one Cu vacancy", "searched": {"PET-MAD": {"starts": 102, "forms": 37, "paths": 157}, "r²SCAN": {"forms": 10, "paths": 11, "further_tops_looked_at": 2}}, "forms": [{"form": "A", "La": {"height_A": -0.4, "neighbours_A": {"N": [2.56, 2.59, 2.6, 2.6], "Cu": [2.93, 2.94, 2.95, 2.96, 2.97, 2.97], "Si": [3.14, 3.16, 3.17]}, "next_atom_beyond_those_A": 3.74, "Voronoi_volume_A3": 18.0, "from_the_nearest_Cu_site_A": 1.56, "Bader_charge_e": 1.79}, "emptiest_Cu_site_before_it_was_emptied": {"height_A": -0.68, "neighbours_A": {"N": [2.01]}, "next_atom_beyond_those_A": 2.46, "Voronoi_volume_A3": 12.8}, "nearest_atom_to_that_site_now_A": 1.61, "La_to_that_A": 1.61, "host_atoms_well_off_their_sites": 1, "over_the_lowest_form_eV": {"r²SCAN": 0.0}}, {"form": "B", "La": {"height_A": -1.56, "neighbours_A": {"N": [2.67, 2.67], "Cu": [2.8, 2.83, 2.87, 2.89, 2.94, 2.96, 2.97, 3.0], "Si": [2.94, 2.96]}, "next_atom_beyond_those_A": 3.47, "Voronoi_volume_A3": 18.0, "from_the_nearest_Cu_site_A": 1.22, "Bader_charge_e": 1.52}, "emptiest_Cu_site_before_it_was_emptied": {"height_A": -0.68, "neighbours_A": {"N": [2.01]}, "next_atom_beyond_those_A": 2.46, "Voronoi_volume_A3": 12.8}, "nearest_atom_to_that_site_now_A": 1.51, "La_to_that_A": 1.51, "over_the_lowest_form_eV": {"r²SCAN": 0.44}}, {"form": "C", "La": {"height_A": -1.99, "neighbours_A": {"Cu": [2.63, 2.75, 2.81, 2.87, 3.04, 3.07, 3.18, 3.21, 3.21, 3.22, 3.23], "N": [2.74, 3.18], "Si": [2.98, 3.35]}, "next_atom_beyond_those_A": 3.46, "Voronoi_volume_A3": 18.8, "from_the_nearest_Cu_site_A": 1.05, "Bader_charge_e": 1.5}, "emptiest_Cu_site_before_it_was_emptied": {"height_A": -2.68, "neighbours_A": {"Cu": [2.41, 2.51, 2.51, 2.53, 2.54, 2.55, 2.55, 2.56, 2.56, 2.56, 2.56]}, "next_atom_beyond_those_A": 3.48, "Voronoi_volume_A3": 12.3}, "nearest_atom_to_that_site_now_A": 2.07, "La_to_that_A": 2.07, "over_the_lowest_form_eV": {"r²SCAN": 1.26}}, {"form": "D", "La": {"height_A": -0.38, "neighbours_A": {"N": [2.54, 2.55, 2.58, 2.73], "Cu": [2.86, 2.87, 2.9, 2.97, 3.05, 3.08, 3.09], "Si": [3.1, 3.16]}, "next_atom_beyond_those_A": 3.22, "Voronoi_volume_A3": 17.5, "from_the_nearest_Cu_site_A": 1.44, "Bader_charge_e": 1.75}, "emptiest_Cu_site_before_it_was_emptied": {"height_A": -2.75, "neighbours_A": {"Cu": [2.49, 2.49, 2.51, 2.51, 2.51, 2.51, 2.51, 2.51, 2.52, 2.56]}, "next_atom_beyond_those_A": 3.47, "Voronoi_volume_A3": 13.0}, "nearest_atom_to_that_site_now_A": 2.32, "La_to_that_A": 3.74, "host_atoms_well_off_their_sites": 2, "over_the_lowest_form_eV": {"r²SCAN": 1.47}}, {"form": "E", "La": {"height_A": -1.87, "neighbours_A": {"N": [2.66, 3.12], "Cu": [2.73, 2.75, 2.75, 2.79, 2.84, 2.98, 3.26, 3.26, 3.27, 3.3, 3.36], "Si": [3.02, 3.11]}, "next_atom_beyond_those_A": 3.39, "Voronoi_volume_A3": 18.0, "from_the_nearest_Cu_site_A": 0.96, "Bader_charge_e": 1.46}, "emptiest_Cu_site_before_it_was_emptied": {"height_A": -2.71, "neighbours_A": {"Cu": [2.5, 2.5, 2.51, 2.51, 2.52, 2.53, 2.53, 2.54, 2.54, 2.55, 2.55, 2.56]}, "next_atom_beyond_those_A": 3.55, "Voronoi_volume_A3": 11.4}, "nearest_atom_to_that_site_now_A": 2.1, "La_to_that_A": 2.84, "over_the_lowest_form_eV": {"r²SCAN": 1.65}}], "lowest_form_over_the_lowest_state_of_La_here_eV": {"r²SCAN": 0.0, "PBEsol": 0.0, "RPBE": 0.0}, "main_hops": [{"hop": 1, "between_forms": ["B", "D"], "atoms_that_move_A": [["La", 2.97], ["Cu", 2.0], ["Cu", 1.15]], "La_at_the_top": {"height_A": -0.71, "neighbours_A": {"N": [2.34, 2.94, 3.04], "Cu": [2.65, 2.69, 2.75, 2.79, 2.89, 2.95], "Si": [2.95]}, "next_atom_beyond_those_A": 3.26, "Voronoi_volume_A3": 18.4, "Bader_charge_e": 1.57}, "top_over_its_two_ends_eV": {"r²SCAN": [1.44, 0.41]}, "top_over_the_lowest_form_eV": {"r²SCAN": 1.88}}, {"hop": 2, "between_forms": ["E", "B"], "atoms_that_move_A": [["Cu", 2.78]], "Cu_at_the_top": {"height_A": -1.5, "neighbours_A": {"Cu": [2.28, 2.32, 2.36, 2.39, 2.53, 2.8], "La": [2.71], "N": [2.79]}, "next_atom_beyond_those_A": 3.02, "Voronoi_volume_A3": 14.5, "Bader_charge_e": -0.02}, "top_over_its_two_ends_eV": {"r²SCAN": [0.57, 1.77]}, "top_over_the_lowest_form_eV": {"r²SCAN": 2.21}}, {"hop": 3, "between_forms": ["C", "E"], "atoms_that_move_A": [["Cu", 2.89]], "Cu_at_the_top": {"height_A": -2.9, "neighbours_A": {"Cu": [2.31, 2.31, 2.41, 2.55, 2.63, 2.66, 2.88], "La": [2.84]}, "next_atom_beyond_those_A": 3.13, "Voronoi_volume_A3": 14.7, "Bader_charge_e": -0.09}, "top_over_its_two_ends_eV": {"r²SCAN": [1.05, 0.66]}, "top_over_the_lowest_form_eV": {"r²SCAN": 2.31}}], "lowest_route_along_[-101]": {"hops_in_a_repeat": 20, "repeat_A": {"[-101]": 3.79, "[1-21]": 6.57}, "highest_hop": 3, "migration_barrier_eV": {"r²SCAN": 2.31, "PBEsol": 2.11, "RPBE": 2.09}}, "lowest_route_along_[1-21]": {"hops_in_a_repeat": 20, "repeat_A": {"[-101]": 3.79, "[1-21]": 6.57}, "highest_hop": 3, "migration_barrier_eV": {"r²SCAN": 2.31, "PBEsol": 2.11, "RPBE": 2.09}}}, {"defect": "La as an interstitial, or on a site beside an interstitial Cu atom", "searched": {"PET-MAD": {"starts": 176, "forms": 40, "paths": 121}, "r²SCAN": {"forms": 3, "paths": 1, "further_tops_looked_at": 9}}, "forms": [{"form": "A", "La": {"height_A": -0.34, "neighbours_A": {"N": [2.51, 2.57, 2.61, 2.7], "Cu": [2.96, 2.99, 3.01, 3.04, 3.06, 3.1, 3.1, 3.15], "Si": [3.1, 3.19, 3.2]}, "next_atom_beyond_those_A": 3.75, "Voronoi_volume_A3": 17.6, "from_the_nearest_Cu_site_A": 1.52, "Bader_charge_e": 1.79}, "Cu_atom_farthest_off_a_site": {"height_A": -1.17, "neighbours_A": {"N": [2.12], "Si": [2.3], "Cu": [2.3, 2.44, 2.47, 2.59, 2.63, 2.7]}, "next_atom_beyond_those_A": 2.94, "Voronoi_volume_A3": 13.1, "from_the_nearest_Cu_site_A": 1.92}, "La_to_that_A": 3.92, "host_atoms_well_off_their_sites": 3, "over_the_lowest_form_eV": {"r²SCAN": 0.0}}, {"form": "B", "La": {"height_A": -0.38, "neighbours_A": {"N": [2.5, 2.56, 2.66, 2.86], "Cu": [2.8, 2.86, 2.9, 2.99, 3.0, 3.02, 3.08, 3.14], "Si": [3.05]}, "next_atom_beyond_those_A": 3.23, "Voronoi_volume_A3": 17.0, "from_the_nearest_Cu_site_A": 1.43, "Bader_charge_e": 1.72}, "Cu_atom_farthest_off_a_site": {"height_A": -1.19, "neighbours_A": {"N": [2.17], "Cu": [2.24, 2.38, 2.56, 2.66, 2.7], "Si": [2.27]}, "next_atom_beyond_those_A": 2.79, "Voronoi_volume_A3": 13.5, "from_the_nearest_Cu_site_A": 1.75}, "La_to_that_A": 3.61, "host_atoms_well_off_their_sites": 3, "over_the_lowest_form_eV": {"r²SCAN": 0.27}}, {"form": "C", "La": {"height_A": -1.41, "neighbours_A": {"N": [2.35], "Cu": [2.52, 2.53, 2.53]}, "next_atom_beyond_those_A": 2.9, "Voronoi_volume_A3": 16.0, "from_the_nearest_Cu_site_A": 1.97, "Bader_charge_e": 1.29}, "over_the_lowest_form_eV": {"r²SCAN": 2.52}}], "main_hops": [{"hop": 1, "between_forms": ["C", "B"], "atoms_that_move_A": [["La", 4.33], ["Cu", 3.74], ["Cu", 3.0], ["Cu", 0.91]], "La_at_the_top": {"height_A": -1.14, "neighbours_A": {"Cu": [2.4, 2.85, 2.86, 2.94, 2.98], "N": [2.42, 2.58], "Si": [2.74, 2.83]}, "next_atom_beyond_those_A": 3.03, "Voronoi_volume_A3": 15.9, "Bader_charge_e": 1.42}, "top_over_its_two_ends_eV": {"r²SCAN": [0.45, 2.69]}, "top_over_the_lowest_form_eV": {"r²SCAN": 2.96}}], "lowest_route_along_[-101]": {"hops_in_a_repeat": 7, "repeat_A": {"[-101]": 3.79, "[1-21]": 6.57}, "highest_hop": 1, "migration_barrier_eV": {"r²SCAN": 2.96, "PBEsol": 2.57, "RPBE": 2.66}}, "lowest_route_along_[1-21]": {"hops_in_a_repeat": 7, "repeat_A": {"[-101]": 3.79, "[1-21]": 6.57}, "highest_hop": 1, "migration_barrier_eV": {"r²SCAN": 2.96, "PBEsol": 2.57, "RPBE": 2.66}}}], "result": {"in the perfect crystal": {"carried_in_r²SCAN_by": "La in place of Cu, with one Cu vacancy", "activation_energy_eV": {"r²SCAN": 1.33, "PBEsol": 1.3, "RPBE": 1.12}}, "along [-101]": {"carried_in_r²SCAN_by": "La in place of Cu, with one Cu vacancy", "activation_energy_eV": {"r²SCAN": 2.31, "PBEsol": 2.11, "RPBE": 2.09}}, "along [1-21]": {"carried_in_r²SCAN_by": "La in place of Cu, with one Cu vacancy", "activation_energy_eV": {"r²SCAN": 2.31, "PBEsol": 2.11, "RPBE": 2.09}}, "segregation_energy_eV_negative_if_bound": {"r²SCAN": -3.61, "PBEsol": -3.27, "RPBE": -3.37}, "easiest_top_over_the_lowest_state_in_the_perfect_crystal_eV": {"r²SCAN": -1.3, "PBEsol": -1.17, "RPBE": -1.29}, "easiest_direction_less_the_perfect_crystal_eV": {"r²SCAN": 0.98, "PBEsol": 0.81, "RPBE": 0.97}, "agreement": "The methods agree on the sign. In r²SCAN, PBEsol and RPBE the activation energy is higher along the interface. They span 0.17 eV, or 17% of the largest.", "with_the_segregation_energy_counted": {"about": "That difference plus the segregation energy is the change in the activation energy of the flux of La, while it's dilute and in equilibrium with the perfect crystal. A strongly bound one soon fills its sites, and then gains less.", "easiest_direction_less_the_perfect_crystal_eV": {"r²SCAN": -2.63, "PBEsol": -2.46, "RPBE": -2.41}, "agreement": "The methods agree on the sign. In r²SCAN, PBEsol and RPBE that flux has a lower activation energy along the interface. They span 0.22 eV, or 8% of the largest."}, "log10_rates": {"about": "The common logarithm of (kT/h) exp(−E/kT), per second, with that activation energy as E. The prefactor is assumed, and entropies and correlation are left out, so it may be off by a few powers of ten.", "at_100_C": {"easiest direction": {"r²SCAN": -18.3, "PBEsol": -15.6, "RPBE": -15.3, "spread": 3.0}, "perfect crystal": {"r²SCAN": -5.1, "PBEsol": -4.7, "RPBE": -2.2, "spread": 2.9}}, "at_400_C": {"easiest direction": {"r²SCAN": -4.1, "PBEsol": -2.7, "RPBE": -2.5, "spread": 1.6}, "perfect crystal": {"r²SCAN": 3.2, "PBEsol": 3.4, "RPBE": 4.8, "spread": 1.6}}}}, "structures": {"of": "La in place of Cu, with one Cu vacancy, at the interface, relaxed in r²SCAN", "cell_A": [[7.5849, 0.0, 0.0], [-3.7924, 6.5687, 0.0], [0.0, 0.0, 25.8632]], "interface_at_z_A": 12.93, "symbols": "Si Si Si N N N N Si Si Si N N N N Cu Cu Cu Cu Cu Cu Cu Cu Cu Si Si Si N N N N Si Si Si N N N N Si Si Si N N N N Si Si Si N N N N Si Si Si N N N N Si Si Si N N N N Cu Cu Cu Cu Cu Cu Cu Cu Cu Cu Cu Cu Cu Cu Cu Cu Cu Cu Cu Cu Cu Cu Cu Cu Cu Cu Cu Cu Cu Cu Cu Cu Cu Cu Cu Cu Cu Cu Cu Cu Cu Cu Cu Cu Cu Cu Cu Cu Cu La", "lowest_form_A": [[0.22, 2.67, 22.4], [1.38, 5.42, 22.4], [-1.58, 5.06, 22.4], [0.01, 4.39, 22.44], [6.22, 1.98, 22.35], [2.78, 4.4, 22.35], [2.4, 0.21, 22.35], [3.6, 3.95, 23.8], [2.38, 1.15, 23.8], [5.42, 1.49, 23.8], [3.8, 2.2, 23.8], [-2.41, 4.61, 23.84], [1.02, 2.18, 23.84], [1.41, 6.37, 23.84], [2.53, 3.04, 25.83], [1.3, 5.21, 25.47], [3.7, 0.68, 25.83], [5.16, 2.87, 25.83], [3.75, 5.14, 25.85], [6.37, 0.77, 25.85], [0.07, 2.86, 25.47], [-1.35, 5.09, 25.47], [1.28, 0.68, 25.85], [0.2, 2.6, 13.6], [1.54, 5.44, 13.58], [-1.58, 5.21, 13.73], [0.05, 4.41, 13.49], [6.16, 2.01, 13.67], [2.87, 4.32, 13.66], [2.46, 0.33, 13.71], [3.64, 3.96, 15.15], [2.39, 1.2, 15.18], [5.44, 1.48, 15.14], [3.83, 2.21, 15.09], [-2.37, 4.66, 15.17], [1.01, 2.22, 15.14], [1.46, 6.34, 15.12], [0.21, 2.7, 16.59], [1.41, 5.42, 16.58], [-1.55, 5.1, 16.62], [0.02, 4.41, 16.56], [6.23, 1.97, 16.6], [2.81, 4.41, 16.6], [2.41, 0.25, 16.61], [3.62, 3.92, 18.05], [2.42, 1.19, 18.06], [5.39, 1.52, 18.04], [3.81, 2.21, 18.02], [-2.39, 4.63, 18.05], [1.02, 2.21, 18.04], [1.42, 6.37, 18.03], [0.21, 2.68, 19.49], [1.4, 5.42, 19.49], [-1.57, 5.08, 19.5], [0.01, 4.4, 19.49], [6.22, 1.97, 19.48], [2.8, 4.41, 19.48], [2.4, 0.23, 19.48], [3.61, 3.92, 20.92], [2.41, 1.18, 20.93], [5.38, 1.51, 20.92], [3.8, 2.2, 20.94], [-2.4, 4.62, 20.93], [1.02, 2.19, 20.93], [1.41, 6.36, 20.93], [3.79, 2.18, 1.95], [2.48, 4.4, 1.93], [1.25, 6.54, 1.91], [-1.22, 2.2, 1.94], [-2.52, 4.36, 1.92], [-0.0, -0.01, 1.98], [1.26, 2.19, 1.92], [-0.01, 4.37, 1.65], [-1.28, 6.5, 1.93], [5.05, 1.43, 3.94], [3.76, 3.63, 3.95], [2.5, 5.81, 3.96], [-0.01, 1.44, 3.97], [-1.27, 3.64, 3.91], [-2.55, 5.81, 3.98], [2.5, 1.42, 3.96], [1.23, 3.63, 3.91], [-0.01, 5.79, 3.91], [-0.02, 2.89, 5.97], [-1.28, 5.07, 5.97], [1.23, 0.69, 6.02], [2.49, 2.88, 6.0], [1.23, 5.06, 5.97], [3.77, 0.68, 5.98], [5.03, 2.88, 5.96], [3.74, 5.08, 6.0], [6.3, 0.66, 5.96], [1.2, 2.15, 8.05], [-0.03, 4.32, 8.0], [2.48, -0.06, 8.01], [3.77, 2.14, 8.0], [2.46, 4.34, 8.06], [5.04, -0.08, 7.99], [6.3, 2.07, 7.93], [-2.58, 4.36, 7.95], [-0.03, -0.07, 8.12], [2.47, 1.42, 10.0], [1.16, 3.59, 10.17], [2.49, 5.75, 10.24], [5.05, 1.34, 9.97], [3.73, 3.63, 9.99], [-0.04, 1.4, 10.18], [-1.38, 3.45, 9.81], [-2.49, 5.77, 10.18], [6.26, 0.55, 12.21], [6.64, 4.51, 11.72], [4.06, 5.13, 12.22], [1.18, 0.93, 12.21], [3.8, -0.75, 9.99], [3.83, 2.18, 12.54]], "top_of_the_easiest_route_A": [[0.22, 2.67, 22.4], [1.38, 5.42, 22.4], [-1.58, 5.06, 22.4], [0.01, 4.39, 22.44], [6.22, 1.98, 22.35], [2.78, 4.4, 22.35], [2.4, 0.21, 22.35], [3.6, 3.95, 23.8], [2.38, 1.15, 23.8], [5.42, 1.49, 23.8], [3.8, 2.2, 23.8], [-2.41, 4.61, 23.84], [1.02, 2.18, 23.84], [1.41, 6.37, 23.84], [2.53, 3.04, 25.83], [1.3, 5.21, 25.47], [3.7, 0.68, 25.83], [5.16, 2.87, 25.83], [3.75, 5.14, 25.85], [6.37, 0.77, 25.85], [0.07, 2.86, 25.47], [-1.35, 5.09, 25.47], [1.28, 0.68, 25.85], [0.38, 2.53, 13.71], [1.52, 5.45, 13.66], [-1.51, 4.93, 13.67], [0.15, 4.29, 13.54], [6.38, 1.86, 13.69], [2.91, 4.41, 13.66], [2.48, 0.08, 13.67], [3.69, 3.86, 15.1], [2.52, 1.06, 15.1], [5.49, 1.46, 15.09], [3.89, 2.13, 14.98], [-2.29, 4.5, 15.16], [1.15, 2.12, 15.2], [1.47, 6.32, 15.16], [0.28, 2.61, 16.6], [1.47, 5.36, 16.58], [-1.49, 5.01, 16.6], [0.09, 4.32, 16.56], [6.28, 1.91, 16.57], [2.88, 4.35, 16.56], [2.48, 0.16, 16.58], [3.66, 3.87, 18.02], [2.47, 1.12, 18.02], [5.44, 1.47, 18.01], [3.85, 2.16, 18.0], [-2.35, 4.58, 18.04], [1.07, 2.13, 18.05], [1.47, 6.32, 18.02], [0.24, 2.64, 19.49], [1.43, 5.39, 19.48], [-1.54, 5.04, 19.5], [0.04, 4.36, 19.49], [6.25, 1.94, 19.47], [2.83, 4.37, 19.46], [2.43, 0.19, 19.48], [3.62, 3.9, 20.92], [2.43, 1.16, 20.92], [5.4, 1.49, 20.91], [3.82, 2.18, 20.93], [-2.39, 4.6, 20.93], [1.03, 2.17, 20.94], [1.43, 6.34, 20.92], [3.73, 2.26, 1.97], [2.42, 4.48, 1.93], [1.2, 6.63, 1.94], [-1.28, 2.27, 1.96], [-2.56, 4.43, 1.94], [-0.06, 0.06, 1.99], [1.2, 2.27, 1.92], [-0.06, 4.44, 1.66], [-1.32, 6.59, 1.95], [4.95, 1.58, 3.99], [3.67, 3.77, 3.98], [2.4, 5.96, 3.99], [-0.11, 1.59, 4.0], [-1.36, 3.77, 3.97], [-2.64, 5.95, 3.98], [2.4, 1.57, 3.97], [1.12, 3.78, 3.93], [-0.12, 5.94, 3.95], [-0.16, 3.1, 6.07], [-1.44, 5.28, 6.0], [1.07, 0.9, 6.02], [2.35, 3.06, 6.0], [1.06, 5.28, 5.99], [3.64, 0.91, 6.01], [4.9, 3.1, 6.04], [3.6, 5.28, 6.0], [6.16, 0.92, 6.05], [1.03, 2.39, 8.16], [-0.28, 4.62, 8.1], [2.31, 0.28, 7.99], [3.61, 2.45, 8.11], [2.21, 4.54, 7.96], [4.9, 0.22, 8.06], [6.11, 2.43, 8.17], [-2.79, 4.66, 8.02], [-0.23, 0.18, 8.1], [2.44, 1.9, 10.18], [-2.14, 3.91, 10.16], [-0.26, 6.3, 9.91], [4.87, 1.61, 10.24], [3.13, 4.97, 10.03], [-0.31, 1.51, 10.17], [-2.56, 6.29, 10.16], [2.9, 2.89, 12.38], [6.27, 0.34, 12.06], [5.46, 2.84, 12.27], [4.24, 5.0, 12.18], [1.29, 1.01, 12.21], [3.82, 0.55, 12.22], [0.63, 4.06, 11.02]]}, "notes_on_the_results": {"doubts": ["For La in place of Cu, with one Cu vacancy, at the interface: in this narrow cell it can travel through its periodic image, by a closed row of displaced atoms or by leaving a part of itself behind, which is no lone defect's route. Such forms, and the hops whose proposed paths do so, were set aside. ", "For La in place of Cu, with one Cu vacancy, at the interface: at its highest point in either direction the two sides have sheared by 0.4 Å, which one defect couldn't do to a wide interface, so that barrier may depend on the cell's width.", "For La as an interstitial, or on a site beside an interstitial Cu atom, at the interface: its highest hop along [-101] moves 4 atoms at once, by 12.0 Å in all, in a cell only 7.6 Å wide, so its barrier may depend on that width.", "For La as an interstitial, or on a site beside an interstitial Cu atom, at the interface: its highest hop along [1-21] moves 4 atoms at once, by 12.0 Å in all, in a cell only 7.6 Å wide, so its barrier may depend on that width."]}, "run_times": ["search for forms and paths on the learned potential PET-MAD, 23 runs (107 to 117 atoms): 2 to 2,202 s each on 8 vCPUs (AMD EPYC, Intel Xeon).", "search for forms and paths on the learned potential PET-MAD, 3 runs (115 to 117 atoms): 1,036 to 1,742 s each on 16 vCPUs (AMD EPYC, Intel Xeon).", "force constants on the learned potential PET-MAD, from which DFT's optimiser starts, 11 runs (115 to 117 atoms): 35 to 109 s each on 8 vCPUs (AMD EPYC, Intel Xeon).", "r²SCAN relaxations of forms, paths and saddles in the DFT code, 18 runs (115 to 117 atoms): 10 to 139 s each on one H100.", "r²SCAN single point, with a search for lower electronic states, in the DFT code, 18 runs (107 to 117 atoms): 30 to 47 s each on one H100.", "PBEsol stresses of the perfect crystal, for its lattice, in the DFT code (1 atoms): 4 s on 16 vCPUs (AMD EPYC).", "PBEsol single point, with a search for lower electronic states, in the DFT code, 9 runs (107 to 117 atoms): 20 to 31 s each on one H100.", "RPBE stresses of the perfect crystal, for its lattice, in the DFT code (1 atoms): 5 s on 16 vCPUs (AMD EPYC).", "RPBE single point, with a search for lower electronic states, in the DFT code, 9 runs (107 to 117 atoms): 24 to 36 s each on one H100.", "r²SCAN single point, with a search for lower electronic states, in the DFT code (116 atoms): 39 s on one H200.", "PBEsol single point, with a search for lower electronic states, in the DFT code (116 atoms): 24 s on one H200.", "RPBE single point, with a search for lower electronic states, in the DFT code (116 atoms): 19 s on one H200.", "r²SCAN relaxations of forms, paths and saddles in the DFT code, 4 runs (107 to 108 atoms): 238 to 564 s each on 8 vCPUs (AMD EPYC 9755)."]}